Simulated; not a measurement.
{"formula": "CuSn2SeS3", "space_group": "R-3m", "property": "optical response and colour of a metal", "method": {"name": "r²SCAN", "program": "dft", "known_error": "In our tests on 21 metals, its reflectance near 633 nm missed the measured one by 4 percentage points in the median, but by 19 to 28 in copper, TiN and AuAl₂, and in an earlier test by 38 in VN."}, "notes": ["The spectrum is that of independent particles, without local fields or spin–orbit coupling. The free electrons' damping isn't calculated, but taken as 0.1 eV. The transitions between bands are smeared by 0.1 eV, and their lifetimes, which would smooth peaks and dips, are left out.", "A reflectance is a flat surface's at normal incidence, and the colour is that of its mirror reflection in daylight. They and ε are means over polarisations. The film is free-standing and has that mean ε, and the sunlight is AM1.5G. The sphere is far smaller than the wavelength, and a value for a range is a mean over photon energy.", "The lowest plasmon is taken as the first energy at which ε₁ rises through zero with an ε₂ under 2, or under 5 if that zero is sharp. The strongest peak of energy loss can lie far higher."], "caution": "The crystal's structure or ground state is in some doubt; see the notes after the results.", "structure": {"cell": {"a": 7.579, "c": 18.628}, "sites": [["Cu", "6c", 0, 0, 0.3924], ["Sn", "3a", 0, 0, 0], ["Sn", "9d", 0.5, 0, 0.5], ["Se", "6c", 0, 0, 0.2554], ["S", "18h", 0.1649, 0.8351, 0.0863]], "relaxed_in": "r²SCAN", "starting_structure": "a calculated one from the Alexandria database"}, "values": {"unscreened_plasma_energy_of_free_electrons_eV": 3.1, "least_unscreened_plasma_energy_over_polarisations_eV": 2.81, "polarisation_of_plasmon_and_onset": "across c", "lowest_plasmon_eV": 0.99, "interband_onset_eV": null, "width_of_clear_window_above_plasmon_eV": 0.23, "reflectance_percent": {"450 nm": 29, "550 nm": 30, "633 nm": 29, "650 nm": 28}, "permittivity_at_633_nm": {"ε1": 8.4, "ε2": 5.2}, "interband_ε2": {"0.5 eV": 2.6, "0.75 eV": 0.92, "1 eV": 0.68, "1.25 eV": 1.5, "1.5 eV": 3.9, "2 eV": 5.2, "3 eV": 6.2, "5 eV": 12}, "colour_CIELAB": {"L*": 61, "a*": -1, "b*": 1, "C*": 1}, "sunlight_absorbed_by_an_opaque_piece_percent": 68, "daylight_through_a_10_nm_film_percent": 52, "width_of_hyperbolic_range_eV": 0.0, "absorption_of_a_small_sphere_in_water_um2_per_um3": {"400 to 700 nm": 8.7, "700 to 1350 nm": 5.1}, "mean_interband_ε2_from_800_to_2500_nm": 1.7}, "ground_state": {"method": "r²SCAN", "program": "dft", "energy_above_hull_meV_per_atom": 50, "magnetic_order": "none"}, "notes_on_the_results": {"notes": ["The free electrons' plasma energy is 3.10 eV (3.2 across c and 2.8 along c). The plasmon is given for light polarised across c, where the crystal conducts best. With the transitions between bands, the lowest plasmon lies at 0.99 eV, where that polarisation's ε₁ rises through zero and ε₂, with the free electrons' part, is 1.5. By axis, the lowest plasmons are: 0.99 eV across c and 0.85 eV along c.", "Up to 8 eV, the mean ε₂ of the transitions between bands has a local peak of 14 at 5.2 eV. For light polarised across c, the ε₂ of the transitions between bands is already over 1 at 0.3 eV, the lowest energy that is looked at, so no onset is given. But it falls under 1 higher up. Counting only energies below 5 eV, it stays there longest from 0.70 eV, and that stretch ends at 1.22 eV. It stays under 1 from the plasmon up to 1.22 eV, which is a clear window of 0.23 eV.", "Between 0.5 and 5 eV, a small sphere of it in water absorbs with its most prominent peak at 0.88 eV, where its cross-section for each volume is 33 μm² per μm³ and ε is −3.4 + 2.1i for the polarisation that absorbs most. The sphere's plasmon needs ε₁ near −3.5 and a small ε₂.", "From 0.86 eV to 0.99 eV, ε₁ is negative for one polarisation and positive for another, and that is the widest of several such stretches. But to count as hyperbolic it has to be larger in size than ε₂ in both, and no such range is 0.05 eV wide. Within that stretch it comes nearest at 0.93 eV, where ε is −1.8 + 1.8i across c and 2.2 + 2.0i along c.", "The remaining notes are on the crystal's structure and ground state.", "Started from a learned potential's guess instead, DFT relaxes the crystal into another form, with space group R-3m and 24.22 Å³ per atom, which is 25 meV per atom lower, and which the energy above the hull doesn't count."]}, "run_times": {"this_property": ["r²SCAN single point with independent-particle optics (14 atoms, 6×6×6 k-mesh, 172 bands, k·p interpolation between the k-points): 2.5 min on 4 vCPUs (Intel Xeon)."]}}